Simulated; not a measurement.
{"layers_of": "C", "formula": "C", "series": "Only the coverage changes.", "face": "δ-Ni₂Si(100)", "about": "Part of a network of reactions for the thermal atomic layer deposition of Ni2Si on itself. The slab was cut from the crystal at rev-vdW-DF2's lattice (a = 5.016, b = 3.715, c = 7.040 Å), and is 6.9 Å thick, with its lowest 44% of atoms held and Ni outermost. In rev-vdW-DF2 it had the lowest surface energy, by only 1 to 3%, of 57 endings of 9 low-index faces that aren't polar, each in its smallest cell, at chemical potentials midway between those of the film's equilibria with its two neighbouring solids. In rev-vdW-DF2's tests of this slab with Cl, CO and an adatom, a finer k-mesh than the energies' moved an energy of adsorption by up to 0.007 eV (0.5%), a wider cell (where the site was the same) by 0.009 eV (0.7%), and more held layers by 0.07 eV (5.0%), where the percentages are of those energies' mean size. The film is taken to be this form of the crystal, though it may grow in another, or be amorphous.", "method": "Plane-wave PAW DFT in our DFT code. rev-vdW-DF2 made the structures and vibrations, from starts that learned potentials proposed, and r²SCAN+rVV10, optB88-vdW and RPBE are single points on those structures. optB88-vdW is close kin to rev-vdW-DF2, so their agreement shows little. RPBE has no dispersion, so it binds large fragments too weakly, to the slab and to each other. A star marks what is adsorbed. Energies are electronic, with no zero-point energy unless they say so. PET-MAD ran with D3 dispersion. The slab is Ni48Si24, with its lowest 32 atoms held, in a cell of 1.05 nm² by 20 Å, with a dipole correction. Its k-mesh is 2×2 shifted for structures and 3×3 for energies, which are extrapolated from a Gaussian smearing of 0.2 eV. Each energy had a search for lower electronic states. rev-vdW-DF2's also tested for a magnet, and the other methods have spin only where it found one. Each layer is the lowest that was found with every copy whole and touching the slab, and with no atom of the slab over about 1.8 Å from its site. It has to repeat with the cell, so an order that doesn't fit is missed. Copies may not come within bonding distance, of about 1.25 single bonds, except by metal, Si or B atoms, or as bare P. Nothing here tests a layer against breaking up, or against a compound of the film.", "known_errors": ["Against 9 binding energies of H, O and small molecules on Ru, Rh and Ir, derived from measurements, the mean absolute error was 0.33 eV (29% of the mean size) in rev-vdW-DF2, 0.49 (43%) in r²SCAN+rVV10, 0.33 (29%) in optB88-vdW and 0.29 (25%) in RPBE. In rev-vdW-DF2, all of them were too strong. RPBE's error is mostly that of NH₃ and two alkanes, which it binds too weakly or not at all. In rev-vdW-DF2, 7 differences between them of over 0.2 eV (0.61 on average) were 25% off, and 100% had the right sign. So rev-vdW-DF2 missed our pass mark (0.2 eV and 25%, with differences under 50% off and 85% right in sign). Trends between faces are barely tested. No measured case had a halogen, a precursor or a large ligand, or was on Mo or a compound.", "Against the 7 densest layers seen in vacuum on Ru and Rh, the mean absolute error was 0.10 of a layer (17% of the mean size) in rev-vdW-DF2, 0.14 (23%) in r²SCAN+rVV10, 0.10 (17%) in optB88-vdW and 0.08 (14%) in RPBE. Ours end where one more molecule binds by under 30 kT, partly at assumed temperatures, and Cl's and Br's were 56% and 31% too dense in rev-vdW-DF2, though slow sticking may limit the measured ones. Against 2 measured falls of binding with coverage on Ru, the mean absolute error was 0.18 eV (41% of the mean size) in rev-vdW-DF2, 0.15 (34%) in r²SCAN+rVV10, 0.18 (40%) in optB88-vdW and 0.07 (16%) in RPBE. So rev-vdW-DF2 met our pass mark (20% in the layers, and 0.2 eV and 50% in the falls). No measured case was of a large ligand, or on Mo or a compound.", "For 42 random fragments and faces, a search twice as long from another seed differed by 0.010 eV a copy on average over 216 counts (4% of their mean change with coverage), and 0.24 at worst, where no atom of the slab had moved by over 0.8 Å. Where one had, it was 0.037 eV a copy on average over 69 counts (11% of their mean change with coverage), and 0.23 at worst.", "In 54 random cases with no spin in the narrower cells, VASP's r²SCAN+rVV10 gave the changes in a copy's mean energy with coverage within 0.011 eV of this program's on average (2.4% of their mean size), and 0.05 eV at worst."], "search": "At each count the learned potential PET-MAD began 64 to 128 relaxations, of ordered and random arrangements and of changes to the lowest. Another learned potential also ranked the lowest, with short anneals. DFT relaxed up to 4 of each count, and a lower one may exist.", "reaction": "CH4(g) → C* + 2 H2(g)", "how_to_read": "A further copy's energy is the mean for those added since the row before. Structures have z from the clean slab's highest atom. Only the last listed copy vibrates, with everything else still, and it needn't be a typical one.", "clean_face_in_rev-vdW-DF2": {"sides_Å": [[10.24, 0.0], [-0.55, 10.22]], "repeats_of_its_smallest_cell": 4, "work_function_eV": 4.95, "highest_atoms_Å": "Ni 7.19 0.84 -2.36; Ni 4.50 3.40 -2.36; Ni 9.34 8.51 -2.36; Ni 1.80 5.95 -2.36; Ni 5.19 6.83 -1.86; Ni 2.49 9.38 -1.86; Ni 7.89 4.27 -1.86; Ni 0.35 1.72 -1.85; Ni 6.86 8.59 -1.33; Ni 4.71 0.92 -1.33; Ni 9.55 6.03 -1.33; Ni 2.01 3.48 -1.33; Si 8.38 10.20 -0.63; Si 6.24 2.53 -0.63; Si 0.85 7.64 -0.63; Si 3.54 5.09 -0.63; Si 4.67 8.98 -0.65; Si 2.52 1.31 -0.65; Si 7.36 6.42 -0.64; Si -0.17 3.87 -0.65; Ni 3.08 7.30 -0.69; Ni 0.39 9.86 -0.69; Ni 5.78 4.75 -0.69; Ni 8.47 2.20 -0.69; Ni 6.74 0.36 0.00; Ni 4.04 2.91 0.00; Ni 8.88 8.02 0.00; Ni 1.34 5.47 0.00"}, "layers": [{"copies": 1, "per_nm²": 1.0, "each_further_copy_eV": {"rev-vdW-DF2": 2.48, "r²SCAN+rVV10": 2.55, "optB88-vdW": 2.58, "RPBE": 2.81, "range": "0.33 eV, 13% of their mean size (0.10 eV without RPBE)", "signs": "agree"}, "in_rev-vdW-DF2": {"copies_by_their_bonds": {"C to 3 Ni and 1 Si": 1}, "bonds_to_the_slab_Å": {"C–Ni": "1.80 to 2.05", "C–Si": "1.98"}, "mean_bader_charge_e": -1.01, "work_function_eV": 5.13, "largest_move_of_a_slab_atom_Å": 0.4, "the_last_copy's_wavenumbers_cm-1": "305 446 714", "structure_Å": "C 5.41 1.66 0.43"}}, {"copies": 4, "per_nm²": 3.8, "mean_of_all_copies_eV": {"rev-vdW-DF2": 2.63, "r²SCAN+rVV10": 2.8, "optB88-vdW": 2.67, "RPBE": 2.92}, "in_rev-vdW-DF2": {"copies_by_their_bonds": {"C to 3 Ni and 1 Si": 2, "C to 4 Ni and 2 Si": 1, "C to 4 Ni and 1 Si": 1}, "bonds_to_the_slab_Å": {"C–Ni": "1.77 to 2.13", "C–Si": "1.84 to 2.10"}, "to_the_nearest_other_copy_Å": "3.13 to 4.67", "copies_under_a_slab_atom": 1, "mean_bader_charge_e": -1.17, "work_function_eV": 5.17, "largest_move_of_a_slab_atom_Å": 1.53, "the_last_copy_is_bonded": "C to 4 Ni and 1 Si", "the_last_copy's_wavenumbers_cm-1": "435 477 579", "structure_Å": "C 5.79 7.21 -0.21; C 0.29 7.90 0.06; C 5.43 1.80 0.37; C 3.83 4.90 0.59"}}, {"copies": 6, "per_nm²": 5.7, "mean_of_all_copies_eV": {"rev-vdW-DF2": 2.7, "r²SCAN+rVV10": 2.86, "optB88-vdW": 2.74, "RPBE": 3.04}, "in_rev-vdW-DF2": {"copies_by_their_bonds": {"C to 3 Ni and 1 Si": 3, "C to 4 Ni and 1 Si": 2, "C to 3 Ni and 2 Si": 1}, "bonds_to_the_slab_Å": {"C–Ni": "1.83 to 2.16", "C–Si": "1.86 to 2.06"}, "to_the_nearest_other_copy_Å": "2.93 to 3.58", "copies_under_a_slab_atom": 2, "mean_bader_charge_e": -1.18, "work_function_eV": 5.25, "largest_move_of_a_slab_atom_Å": 1.51, "the_last_copy_is_bonded": "C to 3 Ni and 1 Si", "the_last_copy's_wavenumbers_cm-1": "414 451 639", "structure_Å": "C 5.51 7.58 -0.03; C -0.36 8.03 -0.34; C 5.44 1.88 0.44; C 7.80 5.92 -0.77; C 3.34 4.78 0.58; C 8.63 0.68 0.63"}}, {"copies": 8, "per_nm²": 7.6, "mean_of_all_copies_eV": {"rev-vdW-DF2": 2.76, "r²SCAN+rVV10": 2.94, "optB88-vdW": 2.79, "RPBE": 3.11}, "in_rev-vdW-DF2": {"copies_by_their_bonds": {"C to 5 Ni and 1 Si": 3, "C to 4 Ni and 1 Si": 2, "C to 3 Ni and 2 Si": 1, "C to 4 Ni": 1, "C to 2 Ni and 2 Si": 1}, "bonds_to_the_slab_Å": {"C–Ni": "1.83 to 2.14", "C–Si": "1.86 to 2.06"}, "to_the_nearest_other_copy_Å": "3.05 to 3.69", "copies_under_a_slab_atom": 2, "mean_bader_charge_e": -1.29, "work_function_eV": 5.07, "largest_move_of_a_slab_atom_Å": 1.54, "the_last_copy_is_bonded": "C to 2 Ni and 2 Si", "the_last_copy's_wavenumbers_cm-1": "382 444 706", "structure_Å": "C 0.08 7.83 0.08; C 5.22 2.78 -0.33; C 0.05 2.79 0.05; C 2.14 0.91 -1.11; C 2.18 4.87 0.77; C 4.52 9.99 -0.85; C 7.40 10.18 0.28; C 7.73 5.09 -0.02"}}], "denser_layers": "With 9 copies PET-MAD's relaxations left no such layer: two copies came within bonding distance (22 starts); one of the slab's atoms left its site (10 starts). DFT didn't try that count. So the last row is where the search ended, and a real layer may saturate before or after it.", "doubts": ["Some of these results are doubtful; see the notes after them."], "notes_on_the_results": {"doubts": ["With 4, 6, 8 in the cell, atoms of the slab move by up to 1.5 Å, which the listed structures don't show. So those energies include a lifting of atoms or a rebuilding of the face, which wasn't searched for itself. They can lie several eV a cell above the lowest, so no further copy's energy is listed between such a row and the next."]}, "run_times": ["a search for a fragment's layers with the learned potential PET-MAD (84 atoms): 1,149 s on 16 vCPUs (AMD EPYC).", "anneals by molecular dynamics, and relaxations with a learned potential, and not DFT, 4 runs (73 to 80 atoms): 90 to 98 s each on one shared H100.", "relaxations with a learned potential, and not DFT, 4 runs (73 to 80 atoms): 1 to 2 s each on one shared H100.", "rev-vdW-DF2 relaxation of a slab in our DFT code, 16 runs (72 to 80 atoms): 23 to 216 s each on 16 vCPUs (AMD EPYC).", "rev-vdW-DF2 single point on a slab in our DFT code, with a search for lower electronic states, 6 runs (72 to 80 atoms): 23 to 330 s each on 16 vCPUs (AMD EPYC).", "r²SCAN+rVV10 single point on a slab in our DFT code, with a search for lower electronic states, 5 runs (72 to 80 atoms): 119 to 170 s each on 16 vCPUs (AMD EPYC).", "optB88-vdW single point on a slab in our DFT code, with a search for lower electronic states, 5 runs (72 to 80 atoms): 31 to 52 s each on 16 vCPUs (AMD EPYC).", "RPBE single point on a slab in our DFT code, with a search for lower electronic states, 5 runs (72 to 80 atoms): 28 to 53 s each on 16 vCPUs (AMD EPYC).", "rev-vdW-DF2 force constants of an adsorbate by finite differences in our DFT code, 4 runs (73 to 80 atoms): 81 to 116 s each on 16 vCPUs (AMD EPYC)."]}